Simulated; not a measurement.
{"formula": "Fe2Rh5Pt5", "space_group": "C2/m", "property": "magnetic ground state among collinear orders", "method": {"name": "r²SCAN", "program": "dft", "known_error": "On metals of V to Ni other than oxides and halides in our tests, it told rightly whether a magnet has a net moment or is an antiferromagnet in 82 of 96, made strong magnets' net moments 14% too large on average, and gave moments to 13 of 22 that have no magnetic order. Its competing phases and elements may have used any of our builds. Put on one zero, their energies agreed within 0.13 meV per atom in nine of ten, but about one magnetic run in fifty ended in another state."}, "notes": ["The moments are spins alone, and a site's is that within a sphere whose radius is about 0.4 of its atom's shortest bond.", "A label such as Rh1 counts that element's sites, in the structure's order.", "The values with spin–orbit coupling rest on a further run, with no atom moved and the spins started along c. All the others leave it out.", "r²SCAN puts the magnetic metals Cr, Fe and Co too low in energy beside many of their compounds, so one that has been made can seem unstable, most of all where that element is among its competing phases.", "Plain r²SCAN's moments in the antiferromagnetic metals that we tested were about right where the measured ones are large, but 1 to 2 μB too high where those are about 2 μB or less. Plain r²SCAN also gives moments, small or large, to many metals that have no magnetic order."], "caution": "Some of these results are doubtful; see the notes after them.", "structure": {"cell": {"a": 11.514, "b": 3.835, "c": 8.609, "beta": 116.14}, "sites": [["Fe", "4i", 0.0845, 0, 0.7493], ["Rh", "2a", 0, 0, 0], ["Rh", "4i", 0.1696, 0, 0.5036], ["Rh", "4i", 0.2568, 0, 0.2546], ["Pt", "2d", 0, 0.5, 0.5], ["Pt", "4i", 0.333, 0, 0.9989], ["Pt", "4i", 0.4193, 0, 0.7479]], "relaxed_in": "r²SCAN", "starting_structure": "a calculated one from the Alexandria database"}, "values": {"magnetic_order": "antiferromagnetic", "kind_of_order_is_decided_in_this_method": true, "net_moment_μB_per_formula_unit": 0.0, "site_moments_μB": {"Fe": [3.45, -3.45], "Rh1": [0.59, -0.59], "Rh2": [0.07, -0.07], "Rh3": [0.45, -0.45], "Pt2": [0.24, -0.24], "Pt3": [0.19, -0.19]}, "with_spin_orbit": {"sizes_of_spin_moments_μB": {"Fe": 3.44, "Rh": {"from": 0.06, "to": 0.55}, "Pt": {"from": 0.0, "to": 0.22}}}, "without_it_on_the_same_k_points": {"sizes_of_spin_moments_μB": {"Fe": 3.45, "Rh": {"from": 0.07, "to": 0.59}, "Pt": {"from": 0.0, "to": 0.23}}}, "list_of_orders": [{"order": "the ground state's order (spins opposed in none of the Fe–Fe pairs at 3.83 Å, all at 3.88 Å, none at 4.72 Å and 2/3 at 5.45 Å)", "energy_meV_per_magnetic_atom": -7.4}, {"order": "parallel spins", "energy_meV_per_magnetic_atom": 0}, {"order": "spins opposed in none of the Fe–Fe pairs at 3.83 Å, none at 3.88 Å, none at 4.72 Å and 1/3 at 5.45 Å", "energy_meV_per_magnetic_atom": 22}, {"order": "spins opposed in none of the Fe–Fe pairs at 3.83 Å, none at 3.88 Å, all at 4.72 Å and 1/3 at 5.45 Å", "energy_meV_per_magnetic_atom": 26}, {"order": "spins opposed in all of the Fe–Fe pairs at 3.83 Å, none at 3.88 Å, half at 4.72 Å and all at 5.45 Å", "energy_meV_per_magnetic_atom": 69}]}, "ground_state": {"method": "r²SCAN", "program": "dft", "energy_above_hull_meV_per_atom": 27}, "notes_on_the_results": {"notes": ["By their coarse meshes of k-points, the list's energies can be several meV off.", "Spins are parallel out to 3.84 Å, and opposed in all of the Fe–Fe pairs at 3.85 Å and in none at 4.73 Å. The spins form (001) layers 3.9 Å apart, two up and two down.", "This is the lowest state found from 14 collinear starts. The list's distances and energies, per Fe, are from rougher runs with fewer k-points, on the structure relaxed from parallel spins. With the two compared states relaxed and with the full k-points, this state lies 8.5 meV per Fe below parallel spins. The list leaves out further states, from +33 up."]}}